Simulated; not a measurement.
{"formula": "Cs2WS4", "space_group": "Pnma", "property": "orbital make-up of the electronic states", "method": {"name": "r²SCAN+rVV10, with Löwdin's projections of the states", "program": "our DFT code", "known_error": "In our tests on 61 crystals, our DFT code and VASP agreed within 0.05 eV on a centre and 1 point on a share nine times in ten, but another choice of orbitals often changes a share by 10 to 60% of itself, and typically moves a centre by 0.1 eV, or by 0.3 for an early metal's d and 0.7 for a metal's p."}, "notes": ["Our DFT code projects the states on free atoms' orbitals, made orthogonal by Löwdin's method, and our own script averages over energy, so counts and shares are approximate.", "A shell's centre is the mean energy of the middle 80% of its filled states, over all its element's atoms, and its marks are the means around their 10% and 90% points. Its count includes its share of the bonds, so a formally empty shell has one too.", "Energies are from the valence-band top, and states are counted down to −17 eV. A shell may have gaps between its marks, so its centre is a mean and needn't be a level. Weight in a distant band can pull a mark far out, and the centre too.", "The shares of the highest filled and the lowest empty state are means over any states that are degenerate with them. Those within 0.3 eV can differ, since a flatter band nearby can outweigh that state.", "The rest of the states lies in shells that aren't named, such as most elements' outer s, or in no orbital, as between the atoms. Most metals' empty p shells aren't projected on, so their neighbours' counts and shares take in part of that weight.", "The empty d shell of Cs isn't projected on, so the other atoms' shares take in part of that weight.", "These states are calculated without spin–orbit coupling, which would split Cs 5p and W 5d.", "The remaining notes are on the crystal's structure and ground state.", "The gap in r²SCAN+rVV10 is typically 20 to 30% too narrow, by our tests."], "values": {"filled_shells": {"Cs 5p": {"electrons_per_atom": 6.0, "centre_eV": -7.16, "lower_mark_eV": -7.3, "upper_mark_eV": -6.8}, "W 5d": {"electrons_per_atom": 4.6, "centre_eV": null, "lower_mark_eV": null, "upper_mark_eV": -2.5}, "S 3p": {"electrons_per_atom": 4.7, "centre_eV": -1.64, "lower_mark_eV": -3.0, "upper_mark_eV": -0.2}}, "shares_within_0.3_eV_of_the_valence_band_top_percent": {"S 3p": 98, "the rest": 2}, "shares_within_0.3_eV_of_the_conduction_band_bottom_percent": {"W 5d": 52, "S 3p": 36, "the rest": 11}, "shares_of_the_highest_filled_state_percent": {"S 3p": 99, "the rest": 1}, "shares_of_the_lowest_empty_state_percent": {"W 5d": 55, "S 3p": 30, "the rest": 14}}, "structure": {"cell": {"a": 10.023, "b": 7.22, "c": 12.746}, "sites": [["Cs", "4c", 0.0371, 0.25, 0.1687], ["Cs", "4c", 0.3409, 0.25, 0.8964], ["W", "4c", 0.2512, 0.25, 0.5784], ["S", "4c", 0.2085, 0.25, 0.4098], ["S", "4c", 0.4677, 0.25, 0.6066], ["S", "8d", 0.1618, 0.0034, 0.6492]], "relaxed_in": "r²SCAN+rVV10", "starting_structure": "a measured one from the Crystallography Open Database"}, "ground_state": {"method": "r²SCAN+rVV10", "program": "our DFT code", "energy_above_hull_meV_per_atom": 0, "magnetic_order": "none"}, "notes_on_the_results": {"notes": ["Part of W 5d lies far down, among the s bands, which pull its lower mark down to −8.2 eV, and can pull its centre too, which comes out at −2.91 eV, so neither is given as a value.", "The highest energy at which Cs 5p holds most of the states is −6.92 eV, and the next band begins 3.55 eV above that."]}, "run_times": {"this_property": ["Our DFT code, r²SCAN+rVV10 single point with density of states (28 atoms, 36 k-points, 240-point k-mesh for the density of states): 79 s on 16 vCPUs (AMD EPYC)."]}}